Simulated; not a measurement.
{"formula": "KNa2Sn2Br7", "space_group": "Imm2", "property": "relaxed structure and formation energy", "method": {"name": "r²SCAN+rVV10", "program": "dft"}, "notes": ["A learned potential took the relaxation's first steps, and DFT finished it. No distortion of lower symmetry was looked for, except any that an order of spins or orbitals brings, so the crystal may be unstable against one.", "The values with spin–orbit coupling rest on a further run, with no atom moved. All the others leave it out.", "The hull is built from a list of measured and predicted phases of these elements, in the same method. Most of those were relaxed by a learned potential and then loosely by DFT, which in a few left the potential's cell as it was.", "A label such as Br1 counts that element's sites, in the structure's order.", "The formation energy is relative to bcc K, bcc Na, grey Sn and solid Br₂.", "Our list of phases has no other structure of this formula, so none was compared.", "The gap of a halide in r²SCAN+rVV10 is typically 25 to 35% too narrow, by our tests.", "With spin–orbit coupling a gap in r²SCAN+rVV10 is usually too narrow, so it needn't be nearer the real one than the gap without."], "values": {"formation_energy_eV_per_atom": -1.303, "energy_above_hull_meV_per_atom": 60, "cohesive_energy_eV_per_atom": 3.01, "band_gap_eV": 1.22, "gap_is_direct": true, "least_direct_gap_eV": 1.22, "density_g_per_cm3": 3.69, "volume_Å3_per_atom": 33.07, "magnetic_order": "none", "formation_energy_with_spin_orbit_eV_per_atom": -1.296, "band_gap_with_spin_orbit_eV": 1.03, "least_direct_gap_with_spin_orbit_eV": 1.03, "dimensions_of_bonding": 3, "is_polar": true, "nearest_neighbours_Å": {"Sn–Br": 2.81, "Na–Br": 2.92, "K–Br": 3.5}, "neighbours": {"K": "8 Br (4 at 3.50 and 4 at 4.10 Å) [2 more Br at 4.66 Å]", "Na": "6 Br at 2.92 to 3.02 Å [NaBr₆ octahedron, angles 87 to 94°]", "Sn": "6 Br at 2.81 to 3.07 Å [SnBr₆ octahedron, angles 82 to 93°]", "Br1": "2 Sn at 2.87 Å (169° apart) and 2 K at 3.50 Å", "Br2": "2 Sn at 2.93 Å, 1 Na at 3.02 Å and 1 K at 3.50 Å", "Br3": "4 Na (2 at 2.92 and 2 at 2.94 Å) and 1 Sn at 2.98 Å", "Br4": "2 Sn at 2.81 and 3.07 Å, 1 Na at 3.01 Å and 2 K at 4.10 Å"}, "lowest_mixture_of_other_formulas": [{"formula": "KSn2Br5", "space_group": "I4/mcm", "share_of_atoms": 0.667, "formation_energy_eV_per_atom": -1.143, "structure_is_from": "the Materials Project"}, {"formula": "NaBr", "space_group": "Fm-3m", "share_of_atoms": 0.333, "formation_energy_eV_per_atom": -1.8, "structure_is_from": "the Materials Project"}], "energy_above_that_mixture_meV_per_atom": 60}, "structure": {"cell": {"a": 5.848, "b": 23.083, "c": 5.879}, "sites": [["K", "2a", 0, 0, 0], ["Na", "4d", 0, 0.251, 0.3701], ["Sn", "4d", 0, 0.3763, 0.874], ["Br", "2b", 0, 0.5, 0.8274], ["Br", "4d", 0, 0.12, 0.3634], ["Br", "4d", 0, 0.2471, 0.8707], ["Br", "4d", 0, 0.3811, 0.352]], "relaxed_in": "r²SCAN+rVV10", "before_relaxation": {"source": "a calculated one from the Alexandria database", "space_group": "Imm2", "cell": {"a": 5.971, "b": 24.079, "c": 6.026}, "sites": [["K", "2a", 0, 0, 0], ["Na", "4d", 0, 0.2512, 0.3172], ["Sn", "4d", 0, 0.3776, 0.8315], ["Br", "2b", 0, 0.5, 0.776], ["Br", "4d", 0, 0.1222, 0.3064], ["Br", "4d", 0, 0.2542, 0.818], ["Br", "4d", 0, 0.3776, 0.2977]]}}, "notes_on_the_results": {"notes": ["Through its 6 Br, Na shares edges with 4 Na and 4 Sn, and corners with 4 Na (Na–Br–Na 176 to 178°). Through its 6 Br, Sn shares edges with 4 Na, and corners with 5 Sn (Sn–Br–Sn 169 to 176°). That count leaves out K.", "No moments survive from a start with parallel spins.", "The band gap is direct, at the zone-boundary point k = (0.5, 0, 0.5). Here k is in the reciprocal axes of the conventional cell."], "on_the_method": {"known_error": "On compounds with a large volume per atom in our tests, it missed measured formation enthalpies by 0.06 eV per atom and volumes by 1.7% on average. Its competing phases and elements may have used any of our builds. Put on one zero, their energies agreed within 0.13 meV per atom in nine of ten, but about one magnetic run in fifty ended in another state."}}, "run_times": {"relaxation_and_ground_state": ["The learned potential PET-MAD, first guess at the structure, which DFT may not use (12 atoms): 14 s on 4 vCPUs (Intel Xeon).", "r²SCAN+rVV10 single point, 3 runs (12 atoms): from 19 s (24 k-points) to 42 s (25 k-points, spin-polarised) on 4 vCPUs (Intel Xeon), summing to 92 s.", "r²SCAN+rVV10 relaxation (12 atoms, 25 k-points, 9 steps): 49 s on 4 vCPUs (Intel Xeon).", "r²SCAN+rVV10 single point with band energies (12 atoms, 25 k-points, bands at 60 k-points): 15 s on 16 vCPUs (Intel Xeon).", "r²SCAN+rVV10 single point with band energies, 3 runs (12 atoms, 25 k-points): from 19 s (bands at 9 k-points) to 29 s (bands at 23 k-points) on 4 vCPUs (Intel Xeon), summing to 73 s.", "r²SCAN+rVV10+SOC single point with band energies, 2 runs (12 atoms, 24 k-points): 12 s (bands at 8 k-points) and 48 s (with a search for the band edges over many further k-points) on 16 vCPUs (Intel Xeon).", "Together these used 35 vCPU-minutes."]}}